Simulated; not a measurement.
{"formula": "RbGdCuS3", "space_group": "Cmcm", "property": "magnetic ground state among collinear orders", "method": {"name": "r²SCAN+rVV10", "program": "dft", "known_error": "On compounds whose moments are Gd's in our tests, it told rightly whether a magnet has a net moment or is an antiferromagnet in 74 of 88, and gave a net moment to 14 of the 68 antiferromagnets. Its competing phases and elements may have used any of our builds. Put on one zero, their energies agreed within 0.13 meV per atom in nine of ten, but about one magnetic run in fifty ended in another state."}, "notes": ["The moments are spins alone, and a site's is that within a sphere whose radius is about 0.4 of its atom's shortest bond.", "A label such as S1 counts that element's sites, in the structure's order.", "r²SCAN+rVV10 can give a metal moments that are too large, or that the real one lacks, and can choose the wrong order."], "caution": "Some of these results are doubtful; see the notes after them.", "values": {"magnetic_order": "antiferromagnetic", "kind_of_order_is_decided_in_this_method": false, "net_moment_μB_per_formula_unit": 0.0, "site_moments_μB": {"Gd": [6.94, -6.94], "Cu": [0.35, -0.35], "S1": [0.18, -0.18], "S2": [0.13, -0.13]}, "list_of_orders": [{"order": "the ground state's order (spins opposed in none of the Cu–Cu pairs at 4.00 Å, none at 5.48 Å, all at 7.26 Å, none of the Gd–Gd pairs at 5.32 Å and all of the Cu–Gd pairs at 3.39 Å)", "energy_meV_per_magnetic_atom": -2.7}, {"order": "Cu opposed to Gd (spins opposed in none of the Cu–Cu pairs at 4.00 Å, none at 5.48 Å, none at 7.26 Å, none of the Gd–Gd pairs at 5.32 Å and all of the Cu–Gd pairs at 3.39 Å)", "energy_meV_per_magnetic_atom": 0}, {"order": "spins opposed in none of the Cu–Cu pairs at 4.00 Å, all at 5.48 Å, none at 7.26 Å, none of the Gd–Gd pairs at 5.32 Å and half of the Cu–Gd pairs at 3.39 Å", "energy_meV_per_magnetic_atom": 36}, {"order": "spins opposed in all of the Cu–Cu pairs at 4.00 Å, all at 5.48 Å, half at 7.26 Å, none of the Gd–Gd pairs at 5.32 Å and half of the Cu–Gd pairs at 3.39 Å", "energy_meV_per_magnetic_atom": 41}]}, "structure": {"cell": {"a": 3.997, "b": 13.959, "c": 10.638}, "sites": [["Rb", "4c", 0, 0.2637, 0.25], ["Gd", "4a", 0, 0, 0], ["Cu", "4c", 0, 0.547, 0.25], ["S", "4c", 0, 0.9575, 0.25], ["S", "8f", 0, 0.374, 0.5627]], "relaxed_in": "r²SCAN+rVV10", "starting_structure": "a calculated one from the Open Quantum Materials Database"}, "ground_state": {"method": "r²SCAN+rVV10", "program": "dft", "energy_above_hull_meV_per_atom": 61}, "notes_on_the_results": {"notes": ["By their coarse meshes of k-points, the list's energies can be several meV off.", "The magnetic order is undecided, since the lowest states are too close to rank with confidence. One of them has a net moment of 6.0 μB per formula unit, and the values are for another. Spins are parallel out to 6.65 Å, and opposed in all of the Gd–Gd pairs at 7.26 Å and in none at 7.99 Å. The spins form alternating (010) layers, 7.0 Å apart.", "This is the lowest state found from 12 collinear starts. The list's distances and energies, per Gd, are from rougher runs with fewer k-points, on the structure relaxed from parallel spins. With the full k-points, and relaxed only where that promised a gain, this state lies 2.6 meV per Gd below the state that parallel spins led to. Relaxing this order promised next to no gain, so its structure is the one to which the parallel start relaxed. Some spins of a parallel start turned over by themselves, so there is no relaxed parallel state to compare with. The list leaves out further states, from +36 up."]}}